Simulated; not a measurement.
{"formula": "YPtSb", "space_group": "F-43m", "property": "relaxed structure and ground state", "method": {"name": "revPBE", "program": "dft", "in_general": "The crystal is relaxed with density functional theory in a plane-wave PAW code, using revPBE, a GGA functional, with spin. DFT starts from a learned potential's guess (PET-MAD or PET-OMat) where that lies near the starting structure, and from the starting structure too where the guess goes far. A few collinear magnetic orders are tried wherever a moment survives, and the relaxation keeps the starting symmetry unless such an order lowers it. All this is at 0 K, for perfectly ordered crystals, without zero-point energy, spin–orbit coupling, a Hubbard U or long-range dispersion forces."}, "values": {"volume_Å3_per_atom": 24.57, "density_g_per_cm3": 9.14, "formation_energy_eV_per_atom": -1.206, "band_gap_eV": 0.0, "magnetic_order": "none"}, "structure": {"cell": {"a": 6.655}, "sites": [["Y", "4a", 0, 0, 0], ["Pt", "4c", 0.25, 0.25, 0.25], ["Sb", "4b", 0.5, 0.5, 0.5]], "relaxed_in": "revPBE", "starting_structure": "a measured one from the Crystallography Open Database", "before_relaxation": {"space_group": "F-43m", "cell": {"a": 6.516}, "sites": [["Y", "4a", 0, 0, 0], ["Pt", "4c", 0.25, 0.25, 0.25], ["Sb", "4b", 0.5, 0.5, 0.5]]}}, "measured": ["Measured at an unlisted temperature: a = 6.516 Å (Proc. Rare Earth Res. Conf., 11th 2, 642, 1974; COD 1537831). The relaxed volume is 6.5% larger."], "notes_on_the_results": {"notes": ["Relaxed YPtSb: space group F-43m, 3 atoms in the primitive cell, 24.57 Å³ per atom, 9.14 g/cm³", "Neighbours: Y has 4 Pt at 2.88 Å and 6 Sb at 3.33 Å. Pt has 4 Sb at 2.88 Å and 4 Y at 2.88 Å. Sb has 4 Pt at 2.88 Å and 6 Y at 3.33 Å.", "Formation energy: −1.206 eV per atom, from hcp Y (space group P6_3/mmc), fcc Pt (space group Fm-3m) and rhombohedral Sb (space group R-3m).", "Magnetism: no moments. No lower state came from starting with parallel spins.", "Band gap (revPBE): none, or under 0.05 eV, as the valence and conduction bands touch or nearly do. They are at most 0.01 eV apart, and the search goes no further. The density of states at the Fermi level, averaged over about 0.1 eV, is under 0.02 per eV per atom."]}, "run_times": {"this_calculation": ["revPBE single point, 4 runs (3 atoms): from 4 s (432 k-points, light settings) to 7 s (432 k-points, spin-polarised, light settings) on 4 vCPUs (Intel Xeon), summing to 21 s.", "revPBE relaxation, 3 runs (3 atoms): from 4 s (7×7×7 k-mesh, 4 steps) to 10 s (14×14×14 k-mesh, 3 steps) on 4 vCPUs (Intel Xeon), summing to 22 s.", "revPBE single point with band energies, 3 runs (3 atoms, 9×9×9 k-mesh): from 5 s (bands at 108 k-points) to 13 s (bands at 332 k-points) on 4 vCPUs, summing to 24 s.", "Together these used 4.5 vCPU-minutes."]}}